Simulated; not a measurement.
{"material": "YIn₃ on GaN(10-10)", "family": "contacts to nitride semiconductors", "design": {"semiconductor": "GaN", "face": "(10-10)", "contact": "YIn3"}, "name": "YIn₃ on GaN(10-10)", "semiconductor": "GaN", "semiconductor_face": "(10-10)", "contact": "YIn3", "contact_structure": "relaxed from COD 1539399", "contact_space_group": "Pm-3m", "spin": "none, so any magnetic order is left out", "terminating_element": null, "segregated_element": null, "method": "Periodic cells of alternating semiconductor and contact, each with two interfaces and its own orientation of the contact, which takes the strain. The learned potential PET-MAD chose each cell's endings and arrangement. Our DFT code then relaxed all but the semiconductor's middle in r²SCAN (PAW, 480 eV). A barrier joins r²SCAN's Fermi level to the bulk's HSE06 band edges through the electrostatic potential in that middle, with spin–orbit coupling in the valence edge. It and the interface energy are means of the cell's two interfaces. The interface energy is against the bulk semiconductor and the strained contact, whose strain energy is the learned potential's, at the chemical potentials given, and against the pure element for any added atoms. A relaxation has settled once its forces are under 0.12 eV/Å and the next step promises under 0.03 eV, or once they are under 0.35 eV/Å and two steps have gained under 0.03 eV.", "check_against_measurements": {"summary": "This method failed its comparison with measurements on such contacts. Against published electron barriers of 13 contacts on GaN and AlN, it was 1.16 eV off (root mean square), though studies of n-type and p-type layers differ by more than that among themselves. Within one study, the difference between two contacts was 1.00 eV off, which is worse than the 0.42 eV of predicting none. AlGaN₂, BN, most compounds and interface energies are unchecked. That comparison came before the search was made to favour stoichiometric faces, and a rerun of most of its cases was still worse than predicting none. The calculated gaps of GaN and AlN are 3.15 and 5.61 eV, against a measured 3.43 (Liu et al., MRS Proceedings) and 6.02 (Physical Review B 82, 075208, 2010). So these values are this method's, and aren't known to be a real contact's.", "properties": {}}, "notes": ["every interface is clean and at 0 K; the search lets the outer 3 to 4 Å of each crystal mix, which for a reactive metal can take up most or all of the contact, as that may be only 11 Å thick", "the search is short and can miss the lowest arrangement, and the barriers have no image lowering or band bending", "the k-mesh is shifted to leave out the zone's centre, so states at a band's very edge aren't sampled; a negative barrier means that the Fermi level lies in the band, and its size is rough", "VASP supplied the band edges' small steps from the k-mesh to the true extrema, and the spin–orbit shift"], "caution": "Some of these results are doubtful; see the notes after them.", "electron_barrier_eV": 1.01, "hole_barrier_eV": 2.14, "hse06_band_gap_eV": 3.15, "interface_energy_J_per_m2": 0.64, "values_are": "means over the cells", "cells_without_a_result": 0, "barrier_standard_error_eV": 0.27, "barrier_standard_error_is": "from the 0.27 eV by which such a contact's cells usually scatter", "chemical_potentials_against_the_elements_eV": {"Ga": -0.65, "N": -0.65, "Y": -1.08, "In": -0.36}, "cells": [{"contact_face": "(100)", "contact_strains_percent": [6.1, -2.3], "area_angstrom2": 66.2, "formula": "Ga57In30N60Y14", "electron_barrier_eV": 1.01, "hole_barrier_eV": 2.14, "interface_energy_J_per_m2": 0.64, "rough_electron_barriers_at_the_semiconductors_upper_and_lower_faces_from_the_field_in_its_middle_eV": [0.83, 1.19], "k_mesh": [4, 4, 1], "largest_force_eV_per_angstrom": 0.043, "relaxation_settled": true, "thickest_mixed_layer_angstrom": 2.6, "contact_atoms": 44, "contact_atoms_over_3.6_angstrom_from_the_semiconductors": 28, "structure_from_the_learned_potential": {"lattice_angstrom": [[-6.377, 0.0, 0.0], [-3.188, -10.388, 0.0], [-0.379, 0.407, 37.46]], "species": ["In", "In", "In", "In", "In", "In", "In", "In", "In", "Y", "Y", "Y", "Y", "N", "N", "N", "Ga", "N", "Ga", "Ga", "Ga", "N", "Ga", "N", "N", "N", "Ga", "N", "Ga", "N", "N", "Ga", "Ga", "Ga", "N", "N", "N", "Ga", "N", "Ga", "Ga", "N", "Ga", "Ga", "N", "Ga", "N", "Ga", "N", "Ga", "N", "Ga", "N", "Ga", "N", "Ga", "N", "Ga", "N", "Ga", "N", "Ga", "N", "Ga", "N", "Ga", "N", "Ga", "N", "Ga", "N", "Ga", "N", "Ga", "N", "Ga", "N", "Ga", "N", "Ga", "N", "Ga", "N", "Ga", "N", "Ga", "N", "Ga", "N", "Ga", "N", "Ga", "N", "Ga", "N", "Ga", "N", "Ga", "N", "Ga", "N", "Ga", "N", "Ga", "N", "Ga", "N", "Ga", "Ga", "Ga", "Ga", "N", "N", "N", "N", "N", "N", "N", "Ga", "N", "Ga", "Ga", "Ga", "Y", "Ga", "Ga", "Y", "N", "N", "N", "N", "In", "Y", "Y", "In", "Ga", "In", "In", "In", "In", "In", "In", "In", "In", "In", "In", "Y", "Y", "Y", "In", "In", "In", "In", "In", "In", "In", "In", "In", "Y", "Y", "Y"], "cartesian_positions_angstrom": [[-5.678, -5.402, -15.025], [-8.98, -8.78, -14.919], [-5.716, -8.764, -14.873], [-2.472, -1.678, -14.801], [-2.54, -5.036, -14.742], [-5.739, -1.802, -14.622], [-7.431, -10.219, -12.898], [-4.173, -7.087, -12.884], [-6.798, -3.926, -12.68], [-7.446, -7.091, -12.435], [-3.334, -2.568, -11.823], [-4.778, -10.033, -10.638], [-4.859, -5.286, -10.347], [-1.738, -2.002, -10.305], [-4.792, -7.521, -10.285], [-7.922, -7.104, -10.209], [-4.711, -0.136, -10.098], [-4.748, -2.103, -10.115], [-7.966, -5.152, -10.068], [-6.476, -2.552, -9.301], [-3.114, -7.829, -9.278], [-3.067, -9.784, -9.244], [-6.404, -7.843, -9.198], [-3.152, -4.527, -9.17], [-6.405, -9.779, -9.16], [-6.466, -4.494, -9.113], [-3.151, -2.578, -9.042], [-3.179, -7.167, -7.425], [-6.363, -0.004, -7.384], [-6.401, -1.955, -7.409], [-6.374, -7.15, -7.385], [-3.182, -5.213, -7.327], [-3.181, 0.01, -7.328], [-6.398, -5.185, -7.32], [-3.186, -1.942, -7.277], [-4.762, -9.743, -6.454], [-4.786, -4.56, -6.439], [-4.77, -7.79, -6.461], [-7.974, -9.753, -6.429], [-7.972, -7.8, -6.446], [-4.818, -2.599, -6.44], [-1.607, -4.559, -6.404], [-1.575, -2.599, -6.409], [-1.596, -5.201, -4.575], [-7.972, -7.154, -4.613], [-4.782, -5.196, -4.589], [-4.78, -7.153, -4.62], [-7.973, -10.389, -4.591], [-4.79, -1.959, -4.607], [-4.778, -10.379, -4.598], [-1.59, -1.949, -4.592], [-3.188, -7.789, -3.682], [-3.188, -9.746, -3.682], [-6.377, -7.789, -3.682], [-6.377, -9.746, -3.682], [-6.377, -2.595, -3.682], [-6.377, -4.552, -3.682], [-3.188, -2.595, -3.682], [-3.188, -4.552, -3.682], [-6.377, -5.192, -1.841], [-6.377, -7.148, -1.841], [-3.188, -5.192, -1.841], [-3.188, -7.148, -1.841], [-6.377, -10.386, -1.841], [-3.188, -1.955, -1.841], [-3.188, -10.386, -1.841], [-6.377, -1.955, -1.841], [-7.971, -7.789, -0.92], [-7.971, -9.746, -0.92], [-4.783, -7.789, -0.92], [-4.783, -9.746, -0.92], [-4.783, -2.595, -0.92], [-4.783, -4.552, -0.92], [-1.594, -2.595, -0.92], [-1.594, -4.552, -0.92], [-4.783, -5.192, 0.92], [-4.783, -7.148, 0.92], [-1.594, -5.192, 0.92], [-7.971, -7.148, 0.92], [-4.783, -10.386, 0.92], [-1.594, -1.955, 0.92], [-7.971, -10.386, 0.92], [-4.783, -1.955, 0.92], [-6.377, -7.789, 1.841], [-6.377, -9.746, 1.841], [-3.188, -7.789, 1.841], [-3.188, -9.746, 1.841], [-3.188, -2.595, 1.841], [-3.188, -4.552, 1.841], [-6.377, -2.595, 1.841], [-6.377, -4.552, 1.841], [-3.188, -5.192, 3.682], [-3.188, -7.148, 3.682], [-6.377, -5.192, 3.682], [-6.377, -7.148, 3.682], [-3.188, -10.386, 3.682], [-6.377, -1.955, 3.682], [-6.377, -10.386, 3.682], [-3.188, -1.955, 3.682], [-4.781, -7.774, 4.61], [-4.783, -9.738, 4.594], [-7.972, -7.751, 4.615], [-7.972, -9.711, 4.553], [-1.593, -2.598, 4.626], [-1.594, -4.558, 4.624], [-4.783, -2.608, 4.589], [-4.782, -4.56, 4.599], [-4.783, 0.012, 6.299], [-1.595, 0.037, 6.396], [-4.778, -5.224, 6.412], [-7.97, -5.222, 6.463], [-4.784, -1.944, 6.439], [-4.78, -7.183, 6.48], [-7.975, -7.179, 6.49], [-1.591, -1.94, 6.526], [-3.189, -4.562, 7.345], [-6.371, -4.569, 7.344], [-6.385, -9.785, 7.428], [-3.219, -2.62, 7.405], [-3.183, -9.793, 7.436], [-6.342, -2.63, 7.408], [-6.375, -7.813, 7.43], [-3.192, -7.814, 7.444], [-4.781, -0.132, 9.018], [-6.052, -5.196, 9.172], [-3.469, -5.186, 9.182], [-1.574, -0.664, 9.238], [-3.341, -1.932, 9.225], [-6.4, -7.128, 9.25], [-3.162, -7.125, 9.272], [-6.22, -1.973, 9.245], [-4.787, -7.83, 10.584], [-4.753, -2.917, 10.659], [-7.956, -7.062, 10.822], [-1.582, -3.818, 10.937], [-3.061, -9.881, 11.611], [-6.509, -9.996, 11.872], [-2.632, -2.002, 13.227], [-3.174, -5.145, 13.302], [-6.245, -4.775, 13.29], [-5.951, -7.786, 13.56], [-5.907, -1.463, 13.483], [-2.766, -8.22, 13.714], [-7.735, -10.1, 15.728], [-4.504, -6.58, 15.912], [-1.301, -3.197, 15.688], [-4.585, -10.141, 15.614], [-7.703, -6.47, 15.888], [-4.486, -3.217, 15.74], [-2.914, -1.414, 17.973], [-2.941, -8.43, 17.964], [-6.097, -4.802, 18.087], [-6.136, -8.416, 17.998], [-2.898, -4.766, 18.099], [-6.119, -1.414, 17.964], [-7.705, -10.085, 20.318], [-4.529, -6.62, 20.214], [-1.302, -3.137, 20.368], [-4.504, -10.118, 20.257], [-7.745, -6.654, 20.215], [-4.49, -3.038, 20.302]]}, "structure_relaxed_in_r2scan": {"lattice_angstrom": [[-6.377, 0.0, 0.0], [-3.188, -10.388, 0.0], [-0.176, 0.574, 37.409]], "species": ["In", "In", "In", "In", "In", "In", "In", "In", "In", "Y", "Y", "Y", "Y", "N", "N", "N", "Ga", "N", "Ga", "Ga", "Ga", "N", "Ga", "N", "N", "N", "Ga", "N", "Ga", "N", "N", "Ga", "Ga", "Ga", "N", "N", "N", "Ga", "N", "Ga", "Ga", "N", "Ga", "Ga", "N", "Ga", "N", "Ga", "N", "Ga", "N", "Ga", "N", "Ga", "N", "Ga", "N", "Ga", "N", "Ga", "N", "Ga", "N", "Ga", "N", "Ga", "N", "Ga", "N", "Ga", "N", "Ga", "N", "Ga", "N", "Ga", "N", "Ga", "N", "Ga", "N", "Ga", "N", "Ga", "N", "Ga", "N", "Ga", "N", "Ga", "N", "Ga", "N", "Ga", "N", "Ga", "N", "Ga", "N", "Ga", "N", "Ga", "N", "Ga", "N", "Ga", "N", "Ga", "Ga", "Ga", "Ga", "N", "N", "N", "N", "N", "N", "N", "Ga", "N", "Ga", "Ga", "Ga", "Y", "Ga", "Ga", "Y", "N", "N", "N", "N", "In", "Y", "Y", "In", "Ga", "In", "In", "In", "In", "In", "In", "In", "In", "In", "In", "Y", "Y", "Y", "In", "In", "In", "In", "In", "In", "In", "In", "In", "Y", "Y", "Y"], "cartesian_positions_angstrom": [[-6.13, -5.565, -15.243], [-9.198, -8.838, -14.966], [-5.966, -8.881, -14.956], [-2.69, -1.702, -14.871], [-2.85, -4.823, -14.564], [-5.948, -1.755, -14.645], [-7.573, -10.192, -12.868], [-4.475, -6.973, -13.15], [-6.613, -3.972, -12.768], [-7.721, -7.056, -12.458], [-3.247, -2.539, -11.841], [-4.744, -9.985, -10.613], [-4.808, -5.305, -10.405], [-1.702, -1.965, -10.277], [-4.764, -7.498, -10.185], [-7.934, -7.095, -10.212], [-4.697, -0.133, -10.115], [-4.715, -2.096, -10.123], [-7.947, -5.116, -10.106], [-6.441, -2.551, -9.313], [-3.098, -7.814, -9.235], [-3.041, -9.775, -9.222], [-6.407, -7.819, -9.198], [-3.133, -4.522, -9.16], [-6.401, -9.76, -9.16], [-6.424, -4.501, -9.139], [-3.133, -2.574, -9.05], [-3.163, -7.158, -7.384], [-6.35, -0.006, -7.383], [-6.383, -1.955, -7.405], [-6.374, -7.141, -7.365], [-3.167, -5.204, -7.341], [-3.175, 0.018, -7.338], [-6.384, -5.178, -7.342], [-3.175, -1.932, -7.275], [-4.754, -9.737, -6.453], [-4.772, -4.554, -6.44], [-4.768, -7.785, -6.461], [-7.963, -9.746, -6.422], [-7.96, -7.796, -6.435], [-4.803, -2.596, -6.446], [-1.59, -4.549, -6.408], [-1.564, -2.594, -6.419], [-1.594, -5.196, -4.586], [-7.971, -7.149, -4.597], [-4.781, -5.193, -4.6], [-4.78, -7.15, -4.611], [-7.972, -10.39, -4.595], [-4.788, -1.959, -4.601], [-4.777, -10.379, -4.606], [-1.588, -1.947, -4.589], [-3.188, -7.789, -3.682], [-3.188, -9.746, -3.682], [-6.377, -7.789, -3.682], [-6.377, -9.746, -3.682], [-6.377, -2.595, -3.682], [-6.377, -4.552, -3.682], [-3.188, -2.595, -3.682], [-3.188, -4.552, -3.682], [-6.377, -5.192, -1.841], [-6.377, -7.148, -1.841], [-3.188, -5.192, -1.841], [-3.188, -7.148, -1.841], [-6.377, -10.386, -1.841], [-3.188, -1.955, -1.841], [-3.188, -10.386, -1.841], [-6.377, -1.955, -1.841], [-7.971, -7.789, -0.92], [-7.971, -9.746, -0.92], [-4.783, -7.789, -0.92], [-4.783, -9.746, -0.92], [-4.783, -2.595, -0.92], [-4.783, -4.552, -0.92], [-1.594, -2.595, -0.92], [-1.594, -4.552, -0.92], [-4.783, -5.192, 0.92], [-4.783, -7.148, 0.92], [-1.594, -5.192, 0.92], [-7.971, -7.148, 0.92], [-4.783, -10.386, 0.92], [-1.594, -1.955, 0.92], [-7.971, -10.386, 0.92], [-4.783, -1.955, 0.92], [-6.377, -7.789, 1.841], [-6.377, -9.746, 1.841], [-3.188, -7.789, 1.841], [-3.188, -9.746, 1.841], [-3.188, -2.595, 1.841], [-3.188, -4.552, 1.841], [-6.377, -2.595, 1.841], [-6.377, -4.552, 1.841], [-3.188, -5.192, 3.682], [-3.188, -7.148, 3.682], [-6.377, -5.192, 3.682], [-6.377, -7.148, 3.682], [-3.188, -10.386, 3.682], [-6.377, -1.955, 3.682], [-6.377, -10.386, 3.682], [-3.188, -1.955, 3.682], [-4.781, -7.78, 4.616], [-4.782, -9.74, 4.591], [-7.971, -7.754, 4.62], [-7.971, -9.712, 4.548], [-1.593, -2.598, 4.632], [-1.593, -4.557, 4.619], [-4.783, -2.609, 4.595], [-4.782, -4.56, 4.595], [-4.781, 0.015, 6.308], [-1.593, 0.034, 6.413], [-4.773, -5.224, 6.423], [-7.963, -5.22, 6.475], [-4.78, -1.94, 6.42], [-4.773, -7.181, 6.471], [-7.966, -7.178, 6.482], [-1.587, -1.94, 6.505], [-3.186, -4.568, 7.344], [-6.361, -4.571, 7.346], [-6.384, -9.781, 7.414], [-3.214, -2.622, 7.396], [-3.178, -9.789, 7.422], [-6.338, -2.627, 7.402], [-6.366, -7.81, 7.44], [-3.184, -7.813, 7.446], [-4.772, -0.145, 9.03], [-6.081, -5.195, 9.195], [-3.438, -5.193, 9.197], [-1.573, -0.683, 9.314], [-3.341, -1.934, 9.19], [-6.366, -7.127, 9.254], [-3.141, -7.127, 9.264], [-6.211, -1.969, 9.214], [-4.754, -7.837, 10.609], [-4.749, -2.919, 10.646], [-7.938, -7.096, 10.822], [-1.571, -3.896, 10.94], [-2.994, -9.868, 11.649], [-6.501, -9.989, 11.864], [-2.702, -2.035, 13.177], [-3.239, -5.196, 13.172], [-6.281, -4.882, 13.269], [-6.138, -7.882, 13.656], [-5.938, -1.541, 13.4], [-2.9, -8.15, 13.685], [-7.775, -10.112, 15.624], [-4.577, -6.604, 15.835], [-1.342, -3.166, 15.622], [-4.607, -10.204, 15.509], [-7.791, -6.361, 15.887], [-4.53, -3.27, 15.632], [-2.986, -1.374, 17.891], [-2.994, -8.512, 17.829], [-6.154, -4.711, 17.997], [-6.164, -8.481, 17.838], [-2.977, -4.681, 18.033], [-6.153, -1.379, 17.901], [-7.762, -10.094, 20.233], [-4.585, -6.651, 20.102], [-1.398, -3.084, 20.222], [-4.543, -10.056, 20.18], [-7.817, -6.751, 19.958], [-4.578, -3.001, 20.28]]}}], "notes_on_the_results": {"known_limit": "This design's search didn't favour stoichiometric faces.", "notes": ["in cell 1 one or more of the contact's atoms have at least four N neighbours, as in their nitride, which the mixed layer's thickness can miss; the barrier is that of this reacted interface", "the chemical potentials given are in the middle of the range that the two crystals allow; the search could add or remove atoms at those, as if from a reservoir, and the interface energy includes what that gained; had the two crystals been their only source, with pure elements left over, the same cells would give about 1.4 J/m², or less if those elements reacted in turn", "in its cell the two crystals have mixed, so the interface isn't abrupt: the barrier there is that of the mixed layer found, and not of the contact's own crystal and face, and the interface energy includes the heat of that reaction, as far as this thin cell and short search let it go"]}, "run_times": ["structure search with the learned potential PET-MAD (161 atoms): 883 s on 16 vCPUs (AMD EPYC).", "r²SCAN relaxation in our DFT code (161 atoms): 234 s on 16 vCPUs (AMD EPYC).", "r²SCAN single point in our DFT code (161 atoms): 1,070 s on 16 vCPUs (AMD EPYC)."]}